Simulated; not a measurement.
{"formula": "BaSnO3", "space_group": "Pm-3m", "property": "Seebeck coefficient against doping and temperature", "of": {"carriers": "holes"}, "method": {"name": "Boltzmann equation at a constant relaxation time, on HSE06's bands with spin–orbit coupling, as our own script fitted them to its levels and r²SCAN's", "program": "The DFT code and BoltzTraP2 26.3.1", "known_error": "In our only tests with gaps over 1 eV in r²SCAN, on three oxides and TiCoSb, whose gaps reach 2.2 eV, it fell short of all 14 measured coefficients, typically by a third."}, "notes": ["BoltzTraP2 interpolated the bands from 131 k-points that symmetry leaves distinct, and misses further points near the edges by about 1 meV.", "Each mass is that of one parabolic band with as many holes and the same conductivity or Seebeck coefficient.", "While one sign of carrier conducts, the coefficient depends on how the relaxation time changes with energy, and not on its length. The second set of values has scattering in proportion to the density of states, which in doped crystals missed measurements by more, nearly always falling short, and sometimes had the wrong sign.", "Doping only moves the Fermi level in the static crystal's bands, which is crude at 10²¹ per cm³. Phonon drag and polarons are left out, and whether the crystal can be so doped or so heated isn't calculated.", "The remaining notes are on the crystal's structure and ground state.", "The gap of an oxide of Zn, Cd, In or tetravalent Sn in r²SCAN is often half the real one."], "caution": "Some of these results are doubtful; see the notes after them.", "values": {"net_doping_per_cm3": [1e+18, 1e+19, 1e+20, 1e+21], "seebeck_coefficient_microvolt_per_K": {"300 K": [729, 531, 335, 151], "600 K": [812, 614, 416, 223], "900 K": [862, 664, 466, 271]}, "seebeck_coefficient_with_scattering_by_density_of_states_microvolt_per_K": {"300 K": [655, 458, 268, 117], "600 K": [764, 565, 369, 182], "900 K": [816, 617, 420, 226]}, "conductivity_over_relaxation_time_1e18_per_ohm_m_s": {"300 K": [0.015, 0.15, 1.5, 14], "600 K": [0.013, 0.13, 1.3, 13], "900 K": [0.012, 0.12, 1.2, 12]}, "fermi_level_below_the_valence_band_top_eV": {"300 K": [-0.15, -0.09, -0.03, 0.05], "600 K": [-0.36, -0.24, -0.12, 0.01], "900 K": [-0.59, -0.41, -0.23, -0.04]}, "conductivity_mass_in_electron_masses": {"300 K": [1.9, 1.9, 1.9, 2.0], "600 K": [2.1, 2.1, 2.1, 2.2], "900 K": [2.3, 2.3, 2.3, 2.3]}, "seebeck_mass_in_electron_masses": {"300 K": [6.2, 6.2, 6.2, 6.1], "600 K": [5.9, 5.9, 5.9, 5.8], "900 K": [5.8, 5.8, 5.8, 5.8]}, "highest_power_factor_over_relaxation_time_1e10_W_per_m_K2_s": {"300 K": 32, "600 K": 64, "900 K": 88}, "doping_at_that_power_factor_per_cm3": {"300 K": 9e+20, "600 K": 1e+21, "900 K": 1e+21}, "seebeck_coefficient_at_that_power_factor_microvolt_per_K": {"300 K": 156, "600 K": 223, "900 K": 271}, "gap_of_these_bands_eV": 2.51}, "structure": {"cell": {"a": 4.131}, "sites": [["Ba", "1a", 0, 0, 0], ["Sn", "1b", 0.5, 0.5, 0.5], ["O", "3c", 0, 0.5, 0.5]], "relaxed_in": "r²SCAN", "starting_structure": "a calculated one from the Open Quantum Materials Database"}, "ground_state": {"method": "r²SCAN", "program": "dft", "energy_above_hull_meV_per_atom": 0, "magnetic_order": "none"}, "notes_on_the_results": {"notes": ["The bands are r²SCAN's, corrected by a fit to HSE06's own levels at 58 k-points. Near the edges the fit misses a point that is left out of it by about 4 meV, on average.", "The bands have a gap of 2.51 eV, against a gap of 1.57 eV in r²SCAN with spin–orbit coupling.", "Within 0.3 eV of their top, the valence bands have maxima at R (one valley, shared by 2 bands) and at R (one valley, 0.02 eV lower). Valleys with a barrier of under 15 meV between them count as one.", "The highest power factor is sought among the dopings of 10¹⁷ to 10²¹ per cm³ that give the coefficient the carriers' own sign, and leave the Fermi level within 0.5 eV of the gap. At 600 and 900 K it is still rising at one of those limits.", "The remaining notes are on the crystal's structure and ground state.", "The crystal's relaxation began in space group I4/mcm with 10 atoms in the primitive cell, and ended within 0.03 Å of the higher symmetry of space group Pm-3m."]}, "run_times": {"this_property": ["r²SCAN+SOC single point with band energies, 4 runs (5 atoms, 128 k-points): from 8 s (bands at 8 k-points) to 11 s (bands at 15 k-points) on 4 vCPUs (AMD EPYC), summing to 38 s.", "r²SCAN+SOC single point with band energies (5 atoms, 128 k-points, bands at 113 k-points): 11 s on 16 vCPUs (AMD EPYC).", "Gaussian-process model of a hybrid's correction to the bands, 3 runs: 1 to 2 s each on 4 vCPUs (AMD EPYC), summing to 5 s.", "HSE06+SOC single point with band energies, 2 runs (5 atoms, 5×5×5 k-mesh, light settings): 25 s (bands at 20 k-points) and 27 s (bands at 28 k-points) on 16 vCPUs (AMD EPYC).", "BoltzTraP2, band interpolation and Boltzmann transport (5 atoms, 7 bands, 131 irreducible k-points): 7 s on 4 vCPUs (AMD EPYC).", "BoltzTraP2, band interpolation and search for valleys (5 atoms, 7 bands, 131 irreducible k-points): 5 s on 4 vCPUs (AMD EPYC).", "Together these used 20 vCPU-minutes."]}}